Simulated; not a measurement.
{"formula": "FeRh12B6", "space_group": "Im-3", "property": "magnetic ground state among collinear orders", "method": {"name": "r²SCAN", "program": "dft", "known_error": "On metals of V to Ni other than oxides and halides in our tests, it told rightly whether a magnet has a net moment or is an antiferromagnet in 82 of 96, made strong magnets' net moments 14% too large on average, and gave moments to 13 of 22 that have no magnetic order. Its competing phases and elements may have used any of our builds. Put on one zero, their energies agreed within 0.13 meV per atom in nine of ten, but about one magnetic run in fifty ended in another state."}, "notes": ["The moments are spins alone, and a site's is that within a sphere whose radius is about 0.4 of its atom's shortest bond.", "Moments that are too large can reverse the polarisation's sign, as they do in iron.", "r²SCAN puts the magnetic metals Cr, Fe and Co too low in energy beside many of their compounds, so one that has been made can seem unstable, most of all where that element is among its competing phases.", "In our tests r²SCAN made most magnetic metals' net moments too large, a few by over half. A weak moment can be several times too large, and even a large one may not be real."], "caution": "Some of these results are doubtful; see the notes after them.", "values": {"magnetic_order": "ferromagnetic", "kind_of_order_is_decided_in_this_method": true, "net_moment_μB_per_formula_unit": 7.63, "magnetisation_T": 0.41, "site_moments_μB": {"Fe": 3.55, "Rh": 0.33}, "spin_polarisation_at_fermi_level_percent": -26, "list_of_orders": [{"order": "parallel spins", "energy_meV_per_magnetic_atom": 0}, {"order": "spins opposed in 1/4 of the Fe–Fe pairs at 6.56 Å", "energy_meV_per_magnetic_atom": 92}, {"order": "spins opposed in half of the Fe–Fe pairs at 6.56 Å", "energy_meV_per_magnetic_atom": 159}, {"order": "spins opposed in all of the Fe–Fe pairs at 6.56 Å", "energy_meV_per_magnetic_atom": 206}]}, "structure": {"cell": {"a": 7.575}, "sites": [["Fe", "2a", 0, 0, 0], ["Rh", "24g", 0, 0.1815, 0.3073], ["B", "12e", 0.1196, 0, 0.5]], "relaxed_in": "r²SCAN", "starting_structure": "a calculated one from the Alexandria database"}, "ground_state": {"method": "r²SCAN", "program": "dft", "energy_above_hull_meV_per_atom": 54}, "notes_on_the_results": {"notes": ["By their coarse meshes of k-points, the list's energies can be several meV off.", "The polarisation is averaged over about 0.1 eV, and is negative since it favours the minority spin.", "This is the lowest state found from six collinear starts. The list's distances and energies, per Fe, are from rougher runs with fewer k-points, on the structure relaxed from parallel spins. With the two compared states relaxed and with the full k-points, the best other state of short period (spins opposed in half of the pairs at 6.56 Å) lies 147 meV per Fe higher. An order that turns over less often, as with two layers up and two down, or unevenly, as with one spin in four, lies closer to parallel spins, at +92 meV per Fe in the rougher runs, but isn't counted as the best other state. The list leaves out the state without moments, which lies at +2494."]}}